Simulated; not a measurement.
{"material": "GaSe on Sb₂Te₃", "family": "stacked monolayers of unlike semiconductors", "design": {"first": "Sb2Te3", "second": "GaSe"}, "what": "The band offsets of one monolayer on another. The barrier for an electron is the second sheet's conduction edge less the first's, and for a hole the first's valence edge less the second's. Where a sheet's two faces are of different elements, the one named last faces the other sheet. A polar sheet's free structure may be given either way up. No sheet's stability was tested. Structures are Cartesian, in Å.", "method": "Each free sheet is relaxed in r²SCAN+rVV10 within its structure type, after a rough relaxation in PBEsol. Its band edges against the vacuum are HSE06's, with r²SCAN's shift by spin–orbit coupling. A slightly strained common cell, relaxed in r²SCAN+rVV10, adds the dipole that joining makes. It stands for a twisted or incommensurate stack, on which the spacing and binding depend. The sheets' mixing of states and screening of each other are left out, as are excitons, and an alloy is one ordered cell. All is in VASP, without spin polarisation.", "check_against_measurements": {"summary": "No barrier for electrons was scored against a measurement in this family. Five between dichalcogenides of Mo, W or Pt were missed by 0.07 eV on average (Baranowski 2017, Li 2021, Catanzaro 2023, Zhao 2024, Zhang 2025). The one that was found for another sheet, from MoS₂ into BN, is converted from two measurements for holes that disagree (Xing 2020, Huberich 2026), and the calculation is 1.3 eV under their mean. The barrier for holes failed its check, mostly through doubtful measurements that it missed by up to 2.8 eV, as from WSe₂ into SnS₂ (Zribi 2019). It was 0.4 to 0.5 eV too small into BN from three dichalcogenides (Ulstrup 2019, Sushko 2020, Magorrian 2022), and 0.4 too large from MoSe₂ into PbI₂ (Xiao 2020). From WS₂ into GaS it is 0.97 eV, against 0.58 for stoichiometric GaS and 0.92 for a sulphur-poor film (Lu 2021). The least change below is a guess from those misses. No binding energy was checked.", "properties": {"barrier for electrons": {"bar": "unchecked", "least_change_taken_as_resolved": "0.6 eV"}}, "failed": {"barrier for holes": "an error in a change of 1.12 eV, against a bar of 0.35 and 1.07 for predicting no change, mostly through three doubtful measurements among nine"}}, "first": {"name": "Sb2Te3", "formula": "Sb2Te3", "structure_type": "five planes, like Bi₂Te₃", "edges_against_the_facing_vacuum_eV": {"r2SCAN": {"valence": -5.108, "conduction": -4.169}, "HSE06": {"valence": -5.252, "conduction": -4.156}, "HSE06_with_spin_orbit_shift": {"valence": -5.186, "conduction": -4.468}}, "edges_in_this_cell's_zone": ["0.35 Å⁻¹ from Γ", "Γ"], "gap_eV": 0.718, "least_direct_gap_eV": 0.953, "vacuum_rise_from_far_to_facing_side_eV": 0.0, "before_relaxing": {"symbols": ["Te", "Sb", "Te", "Sb", "Te"], "cell": [[4.245, 0.0, 0.0], [-2.1225, 3.676278, 0.0], [0.0, 0.0, 19.66]], "positions": [[0.0, 0.0, 7.0], [0.0, 2.450852, 8.415], [2.1225, 1.225426, 9.83], [0.0, 0.0, 11.245], [0.0, 2.450852, 12.66]]}, "relaxed": {"symbols": ["Te", "Sb", "Te", "Sb", "Te"], "cell": [[4.262789, 0.0, 0.0], [-2.131394, 3.691684, 0.0], [0.0, 0.0, 21.381159]], "positions": [[0.0, 0.0, 7.0], [0.0, 2.461122, 8.701821], [2.131394, 1.230561, 10.690579], [-0.0, 0.0, 12.679337], [0.0, 2.461122, 14.381159]]}}, "second": {"name": "GaSe", "formula": "GaSe", "structure_type": "like GaSe, with pairs of bonded cations", "edges_against_the_facing_vacuum_eV": {"r2SCAN": {"valence": -6.069, "conduction": -3.491}, "HSE06": {"valence": -6.356, "conduction": -3.353}, "HSE06_with_spin_orbit_shift": {"valence": -6.333, "conduction": -3.35}}, "edges_in_this_cell's_zone": ["0.28 Å⁻¹ from Γ", "Γ"], "gap_eV": 2.983, "least_direct_gap_eV": 3.05, "vacuum_rise_from_far_to_facing_side_eV": 0.0, "before_relaxing": {"symbols": ["Se", "Ga", "Ga", "Se"], "cell": [[3.7268, 0.0, 0.0], [-1.8634, 3.227503, 0.0], [0.0, 0.0, 18.655148]], "positions": [[0.0, 2.151669, 7.0], [0.0, 0.0, 8.107574], [0.0, 0.0, 10.547574], [0.0, 2.151669, 11.655148]]}, "relaxed": {"symbols": ["Se", "Ga", "Ga", "Se"], "cell": [[3.751026, 0.0, 0.0], [-1.875513, 3.248484, 0.0], [0.0, 0.0, 18.760122]], "positions": [[-0.0, 2.165656, 7.0], [-0.0, 0.0, 8.164081], [-0.0, 0.0, 10.596041], [-0.0, 2.165656, 11.760122]]}}, "alignment": "type I, with both carriers lowest in Sb₂Te₃", "barriers_from_first_into_second_eV": {"electron": 1.082, "hole": 1.183}, "stack": {"principal_strains": [[0.0081, 0.0081], [-0.0079, -0.0079]], "spacing_A": 3.559, "rigid_binding_meV_per_A2": 13.3, "rise_of_second_sheet_by_the_dipole_eV": -0.036, "before_relaxing": {"symbols": ["Te", "Sb", "Te", "Sb", "Te", "Te", "Sb", "Te", "Sb", "Te", "Te", "Sb", "Te", "Sb", "Te", "Se", "Ga", "Ga", "Se", "Se", "Ga", "Ga", "Se", "Se", "Ga", "Ga", "Se", "Se", "Ga", "Ga", "Se"], "cell": [[7.442947, 0.0, 0.0], [-3.721474, 6.44578, 0.0], [0.0, 0.0, 29.570281]], "positions": [[-0.0, 4.297187, 7.0], [2.480981, 4.297187, 8.701821], [1.240491, 2.148594, 10.690579], [-0.0, 4.297187, 12.679337], [2.480981, 4.297187, 14.381159], [0.0, 0.0, 7.0], [2.480982, 0.0, 8.701821], [-2.480983, 4.297188, 10.690579], [0.0, 0.0, 12.679337], [2.480982, 0.0, 14.381159], [3.721473, 2.148593, 7.0], [-1.240492, 2.148594, 8.701821], [4.961964, 1e-06, 10.690579], [3.721473, 2.148593, 12.679337], [-1.240492, 2.148594, 14.381159], [0.31, 2.318593, 22.570281], [-1.550737, 3.39289, 21.4062], [-1.550737, 3.39289, 18.97424], [0.31, 2.318593, 17.810159], [4.031473, 2.318593, 22.570281], [2.170736, 3.39289, 21.4062], [2.170736, 3.39289, 18.97424], [4.031473, 2.318593, 17.810159], [-1.550737, 5.541484, 22.570281], [0.31, 0.17, 21.4062], [0.31, 0.17, 18.97424], [-1.550737, 5.541484, 17.810159], [2.170736, 5.541484, 22.570281], [4.031473, 0.17, 21.4062], [4.031473, 0.17, 18.97424], [2.170736, 5.541484, 17.810159]]}, "relaxed": {"symbols": ["Te", "Sb", "Te", "Sb", "Te", "Te", "Sb", "Te", "Sb", "Te", "Te", "Sb", "Te", "Sb", "Te", "Se", "Ga", "Ga", "Se", "Se", "Ga", "Ga", "Se", "Se", "Ga", "Ga", "Se", "Se", "Ga", "Ga", "Se"], "cell": [[7.442947, 0.0, 0.0], [-3.721474, 6.44578, 0.0], [0.0, 0.0, 29.691285]], "positions": [[-0.000358, 4.296699, 7.000709], [2.481225, 4.297858, 8.68913], [1.236555, 2.147859, 10.675678], [0.001148, 4.294785, 12.654584], [2.485775, 4.281389, 14.349248], [-0.000161, -0.000829, 7.0019], [2.480351, -0.002422, 8.689547], [-2.479008, 4.300479, 10.672993], [-0.000576, 0.001228, 12.653976], [2.487654, 0.016499, 14.341758], [3.721717, 2.147968, 7.0], [6.202195, 2.148016, 8.688765], [4.963807, -0.004385, 10.673901], [3.720312, 2.147796, 12.662232], [6.19113, 2.146553, 14.354357], [0.311594, 2.319365, 22.690691], [-1.550278, 3.391073, 21.515285], [-1.551711, 3.386423, 19.084124], [0.318037, 2.320064, 17.903426], [4.031205, 2.319026, 22.691285], [2.172213, 3.394877, 21.514642], [2.173422, 3.394307, 19.082453], [4.028353, 2.318532, 17.894103], [-1.550822, 5.540227, 22.688779], [0.310387, 0.172027, 21.515834], [0.30927, 0.173798, 19.08587], [-1.554192, 5.530911, 17.919963], [2.170361, 5.542455, 22.689682], [4.030881, 0.17229, 21.515376], [4.030877, 0.175356, 19.084482], [2.167781, 5.550547, 17.91047]]}}, "run_times": ["r²SCAN+rVV10 relaxation of a free sheet in VASP, on 8×8 k-points (5 atoms): 645 s on 16 vCPUs (Intel Xeon).", "r²SCAN and HSE06 bands of a free sheet in VASP, on 12×12 k-points, 2 runs (4 to 5 atoms): 214 to 232 s each on 16 vCPUs (AMD EPYC, Intel Xeon).", "r²SCAN bands of a free sheet with spin–orbit coupling in VASP, on 24×24 k-points, 2 runs (4 to 5 atoms): 278 to 425 s each on 16 vCPUs (AMD EPYC).", "r²SCAN+rVV10 relaxation of a free sheet in VASP, on 9×9 k-points (4 atoms): 320 s on 16 vCPUs (AMD EPYC).", "r²SCAN+rVV10 search for the stack's spacing in VASP, on 3×3 k-points (31 atoms): 1,194 s on 16 vCPUs (Intel Xeon).", "r²SCAN+rVV10 relaxation of the stack in VASP, on 3×3 k-points (31 atoms): 814 s on 16 vCPUs (AMD EPYC).", "r²SCAN+rVV10 energy and dipole of the stack in VASP, on 3×3 k-points (31 atoms): 510 s on 16 vCPUs (Intel Xeon).", "r²SCAN+rVV10 energy and dipole of the stack's lower sheet in VASP, on 3×3 k-points (15 atoms): 200 s on 16 vCPUs (Intel Xeon).", "r²SCAN+rVV10 energy and dipole of the stack's upper sheet in VASP, on 3×3 k-points (16 atoms): 387 s on 16 vCPUs (AMD EPYC)."]}